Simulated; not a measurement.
{"formula": "TmPO4", "space_group": "I4_1/amd", "property": "the electronic and static permittivities, Born charges and optical vibrations at Γ", "method": {"name": "the dielectric response, starting from the crystal as relaxed in PBEsol", "program": "our DFT code", "run_in": "PBEsol", "as_run": ["Our DFT code calculated the response to a field and the vibrations at Γ by perturbation theory in PBEsol, for the relaxed crystal."], "by_quantity": ["birefringence: PBEsol, of the electrons alone, at long wavelengths; in size", "refractive index: PBEsol, of the electrons alone, at long wavelengths"], "in_general": "Perturbation theory gives the electronic permittivity and, except in most magnets, the Born charges. Where it can't take the ground state's functional, another stands in. Harmonic vibrations give the ions' part. Against measurements, r²SCAN's electronic permittivity was typically 5% off (HSE06's 2%), at worst 31% high or 66% low, and the top frequency 3%. Across 120 crystals, r²SCAN's static permittivity was typically 4% off below 20, and 21% above. Our DFT code gives the electrons' response and force constants. A repeat uses VASP. Our own scripts take slopes where runs give only forces or Berry phases, impose symmetry and sum rules, find the modes, and apply Gonze and Lee's formulas.", "caveats": ["Our PAW files hold the 4f electrons of Tm in the core, as those of a trivalent ion, so its 4f moments and levels are left out unless a method treats that shell by name."]}, "notes": ["Our DFT code calculated the response to a field and the vibrations at Γ by perturbation theory in PBEsol, for the relaxed crystal."], "structure": {"origin_choice": 2, "cell": {"a": 6.8, "c": 5.932}, "sites": [["Tm", "4a", 0, 0.75, 0.125], ["P", "4b", 0, 0.25, 0.375], ["O", "16h", 0, 0.0729, 0.2112]], "relaxed_in": "PBEsol", "starting_structure": "a measured one from the Crystallography Open Database"}, "values": {"electronic_permittivity": 3.34, "static_permittivity": 8.9, "refractive_index": 1.826, "birefringence": 0.103, "lowest_optical_vibration_at_Γ_in_cm⁻¹": 115, "highest_vibration_at_Γ_without_the_longitudinal_shift_in_cm⁻¹": 1048, "highest_vibration_at_Γ_with_the_longitudinal_shift_in_cm⁻¹": 1169}, "notes_on_the_results": {"notes": ["Electronic permittivity ε∞, with the ions held: 3.21 in the plane of a and b and 3.59 along c, with a mean of 3.34. Well below the gap and above the vibrations, the mean gives a refractive index of 1.826, and the birefringence is 0.103, with the higher index for a field along c.", "Born charges in e, as means over directions: Tm +3.92, P +3.71 (principal values +3.37, +3.37 and +4.40), O −1.91 (principal values −2.92, −1.79 and −1.02).", "Static permittivity, with the ions free and the cell held: 8.46 in the plane of a and b and 9.80 along c, with a mean of 8.91. Of the 5.57 that the ions add to the mean, 2.61 comes from the vibration at 200 cm⁻¹ (kinetic energy 50% O, 34% Tm and 16% P), 1.66 from that at 264 cm⁻¹ (55% O, 35% Tm and 10% P) and 0.56 from that at 972 cm⁻¹ (59% O and 41% P). The polar vibrations' mean frequency, weighted by what each adds and taken over inverse squares, is 246 cm⁻¹.", "Optical vibrations at Γ, without the longitudinal shift, run from 115 to 1048 cm⁻¹, and number 33. The lowest one's kinetic energy is 100% O, and the highest one's 61% O and 39% P. With the field that a long polar wave brings, the highest frequency in any direction is 1169 cm⁻¹, and that vibration's kinetic energy is 53% O and 47% P."]}, "run_times": {"this_calculation": ["Our DFT code, PBEsol DFPT Γ-point phonons, permittivity and Born charges with their ground state (12 atoms, 4×4×4 k-mesh): 56 s on 4 vCPUs (AMD EPYC)."]}}